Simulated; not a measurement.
{"formula": "Sr3CoRuO6", "space_group": "C2/c", "property": "pair of antisites", "of": {"defect": "Co and Ru on each other's sites", "charge": 0}, "method": {"name": "r²SCAN+U (U = 2.3 eV on Co) supercell, relaxed in a fixed cell", "program": "dft", "known_error": "It wasn't checked against measurement; in our tests larger cells changed it by up to 0.52 eV, and may change it by more where the two atoms aren't neighbours or leave their sites."}, "notes": ["Two nearby atoms of unlike elements, from among Co, Ru and Sr, were exchanged in an antiferromagnetic supercell of 88 atoms that repeats every 11.1 Å, and all atoms were relaxed in the fixed cell.", "Only the neutral defect was calculated, though in a crystal with a gap a charged one may cost less.", "An element's sites are numbered in the order in which the structure lists them.", "The remaining notes are on the crystal's structure and ground state.", "r²SCAN+U can choose the wrong magnetic order, or give one to a crystal that really has none.", "With a U, an order of the d orbitals can distort a crystal far more than it really does."], "caution": "Some of these results are doubtful; see the notes after them.", "structure": {"cell": {"a": 9.116, "b": 9.638, "c": 6.794, "beta": 92.68}, "sites": [["Sr", "4e", 0, 0.1148, 0.25], ["Sr", "8f", 0.1832, 0.4323, 0.3897], ["Co", "4e", 0, 0.7637, 0.25], ["Ru", "4c", 0.25, 0.25, 0], ["O", "8f", 0.0695, 0.3484, 0.0544], ["O", "8f", 0.1224, 0.0868, 0.9082], ["O", "8f", 0.2145, 0.3141, 0.7142]], "relaxed_in": "r²SCAN+U (U = 2.3 eV on Co)", "starting_structure": "a calculated one from the Materials Project"}, "values": {"energy_to_exchange_two_nearby_atoms_eV": 1.61}, "ground_state": {"method": "r²SCAN+U", "program": "dft", "energy_above_hull_meV_per_atom": 0, "magnetic_order": "antiferromagnetic"}, "notes_on_the_results": {"notes": ["The cheapest pair is Co–Ru (2.78 Å), whose exchange takes 1.61 eV.", "The mean distance to the atoms that were nearest to each site goes from 2.10 to 2.05 Å with Ru on Co's site (4 O) and from 2.01 to 2.09 Å with Co on Ru's site (6 O, which end at 2.02 to 2.18 Å).", "The exchanged atoms' moments: Ru +1.1 μB, against +1.1 on its own site; Co +2.6 μB, against +2.6 on its own site. Each is counted in a sphere whose size follows the atom's shortest bond, so part of a change can come from that. The crystal's gap in r²SCAN+U is 0.70 eV, and the swap leaves 1.0 empty states in it, about 0.4 eV above the valence band.", "With a U, electrons can settle in several states. Those beside the swap weren't fully searched, and no start moved an electron between atoms, so a lower state may have been missed.", "A learned potential (PET-OMat) gave DFT its first guesses, and found no other low minimum by pushing the atoms around this pair, leaving aside any in which it goes back. Also relaxed: another Co–Ru (2.78 Å), at the same energy. Further pairs were relaxed only with that potential, which puts Co–Sr1 (3.59 Å), Co–Sr2 (3.71 Å), another Co–Sr2 (3.71 Å) and 11 more higher, though it can misrank them.", "The remaining notes are on the crystal's structure and ground state.", "The crystal's relaxation began in space group R-3c with 22 atoms in the primitive cell, and didn't keep that symmetry.", "The crystal has moments on Ru, which has no U, and in our tests on such compounds the gap in r²SCAN+U was typically a third of HSE06's.", "The ground state leaves out spin–orbit coupling, which is strong on Ru, and can change or remove the moments, and with them the order and any gap."]}, "run_times": {"this_property": ["The learned potential PET-OMat, relaxations of a supercell with an antisite pair (88 atoms, 16 defect positions): 70 s on 16 vCPUs (Intel Xeon).", "r²SCAN+U relaxation in a fixed cell, 3 runs (88 atoms, 8 k-points, spin-polarised): from 4.2 min to 11 min (both of those: 13 steps) on 16 vCPUs, summing to 21 min.", "r²SCAN+U single point, 8 runs (spin-polarised): from 60 s (44 atoms, 72 k-points) to 6.4 min (88 atoms, 36 k-points) on 16 vCPUs, summing to 25 min.", "Together these used 12 vCPU-hours.", "Its runs, timed or not, include those on the perfect crystal."]}}